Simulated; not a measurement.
{"formula": "ScH2Br", "space_group": "R-3m", "property": "relaxed structure and formation energy", "method": {"name": "r²SCAN+rVV10", "program": "dft", "known_error": "On layered crystals in our tests, it missed measured formation enthalpies by 0.08 eV per atom and volumes by 1.9% on average. Its competing phases and elements may have used any of our builds. Put on one zero, their energies agreed within 0.13 meV per atom in nine of ten, but about one magnetic run in fifty ended in another state."}, "notes": ["A learned potential took the relaxation's first steps, and DFT finished it. No distortion of lower symmetry was looked for, except any that an order of spins or orbitals brings, so the crystal may be unstable against one.", "The hull is built from a list of measured and predicted phases of these elements, in the same method. Most of those were relaxed by a learned potential and then loosely by DFT, which in a few left the potential's cell as it was.", "In our tests the cohesive energies of 22 transition metals missed by 0.4 eV per atom on average, and a compound carries its elements' errors in proportion.", "The formation energy leaves out zero-point energy, which matters with so much hydrogen.", "A label such as H1 counts that element's sites, in the structure's order.", "The formation energy is relative to hcp Sc (ferromagnetic in r²SCAN+rVV10, unlike the real metal; the moments lower that metal by about 40 meV per Sc atom), H₂ molecules and solid Br₂.", "Our list of phases has no other structure of this formula, so none was compared."], "caution": "Some of these results are doubtful; see the notes after them.", "structure": {"cell": {"a": 3.489, "c": 29.875}, "sites": [["Sc", "6c", 0, 0, 0.1173], ["H", "6c", 0, 0, 0.1855], ["H", "6c", 0, 0, 0.4566], ["Br", "6c", 0, 0, 0.2784]], "relaxed_in": "r²SCAN+rVV10", "before_relaxation": {"source": "a guess, made by putting other elements into another crystal's structure, and relaxing or resizing it with learned potentials", "space_group": "R-3m", "cell": {"a": 3.515, "c": 30.078}, "sites": [["Sc", "6c", 0, 0, 0.1176], ["H", "6c", 0, 0, 0.1848], ["H", "6c", 0, 0, 0.4571], ["Br", "6c", 0, 0, 0.2774]]}}, "values": {"formation_energy_eV_per_atom": -1.085, "energy_above_hull_meV_per_atom": 0, "cohesive_energy_eV_per_atom": 3.68, "band_gap_eV": 0.42, "gap_is_direct": false, "least_direct_gap_eV": 0.6, "density_g_per_cm3": 4.01, "volume_Å3_per_atom": 13.12, "magnetic_order": "none", "dimensions_of_bonding": 2, "is_polar": false, "nearest_neighbours_Å": {"Sc–H": 2.02, "Sc–Br": 2.74}, "neighbours": {"Sc": "7 H (3 at 2.02, 1 at 2.04 and 3 at 2.21 Å) and 3 Br at 2.74 Å", "H1": "4 Sc (1 at 2.04 and 3 at 2.21 Å)", "H2": "3 Sc at 2.02 Å", "Br": "3 Sc at 2.74 Å"}, "shortest_distances_of_other_pairs_Å": {"Sc–Sc": 3.49}, "lowest_mixture_of_other_formulas": [{"formula": "ScH3", "space_group": "P6_3cm", "share_of_atoms": 0.5, "formation_energy_eV_per_atom": -0.629, "structure_is_by_analogy": true}, {"formula": "ScHBr2", "space_group": "P6_3/mmc", "share_of_atoms": 0.5, "formation_energy_eV_per_atom": -1.528, "structure_is_from": "OQMD"}], "energy_above_that_mixture_meV_per_atom": -6}, "notes_on_the_results": {"notes": ["With a gap as narrow as this crystal's, r²SCAN+rVV10 can put the wrong valley lowest, as it does in Ge.", "Through its 7 H and 3 Br, Sc shares faces with 6 Sc, and edges with 3 Sc.", "The strongest bonds, judged by their lengths, form layers, and the shortest contact between those is Br–Br at 3.85 Å.", "The relaxed crystal is itself among the listed phases, one built by analogy with a form of TbH₂Br.", "No moments survive from a start with parallel spins.", "The band gap is indirect, from Γ to a point near k = (0.11, 0.11, 0). The least direct gap lies at Γ. Here k is in the reciprocal axes of the conventional cell.", "In r²SCAN+rVV10, a gap as narrow as this crystal's is often half the real one, or less."]}, "run_times": {"relaxation_and_ground_state": ["The learned potential PET-MAD, first guess at the structure, which DFT may not use (8 atoms): 11 s on 4 vCPUs (AMD EPYC).", "r²SCAN+rVV10 single point, 2 runs (8 atoms): 4 s (100 k-points, spin-polarised) and 7 s (512 k-points) on 4 vCPUs (AMD EPYC).", "r²SCAN+rVV10 relaxation (8 atoms, 169 k-points, 8 steps): 12 s on 4 vCPUs (AMD EPYC).", "r²SCAN+rVV10 relaxation (8 atoms, 432 k-points, 2 steps): 5 s on 16 vCPUs (AMD EPYC).", "r²SCAN+rVV10 single point with band energies (8 atoms, 338 k-points, bands at 145 k-points): 6 s on 16 vCPUs (AMD EPYC).", "r²SCAN+rVV10 single point with band energies (8 atoms, 338 k-points, bands at 17 k-points): 5 s on 4 vCPUs (AMD EPYC).", "Together these used 5.5 vCPU-minutes."]}}